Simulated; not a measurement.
{"material": "amorphous Si₆₂C₂₀H₁₃O₅ at 2.374 g/cm³", "family": "covalent amorphous films", "design": {"base": "Si", "second": "C", "second_percent": 20, "third": "O", "third_percent": 5, "fourth": "H", "fourth_percent": 13, "packing": 100}, "nominal_atomic_percent": {"C": 20.0, "H": 13.0, "O": 5.0, "Si": 62.0}, "method": "One cell of this glass, which learned potentials quenched from the melt and DFT then relaxed. One cell's values scatter about the glass's. Springs hindered gas molecules from forming while it was hot, and O from bonding to C or H. The density is an input. So fast a quench leaves far more dangling bonds than a real film has, and the composition may really crystallise or unmix. VASP then calculated the cells in r²SCAN+rVV10 at one k-point, without spin. A cell counts as relaxed if no force is over 0.15 eV/Å. A learned potential proposes how the ions follow a strain or a field, and directions in which it slides are pinned. That can leave one cell's modulus a fifth too high. The moduli are Voigt's averages, an upper bound. Neighbours are counted within 0.4 Å of the sum of their covalent radii but not across four-membered rings, and their means are over the atoms other than hydrogen. The mean bond length averages each kind of bond's median, and leaves out bonds to hydrogen. The formation energy is from the elements' crystals and molecules, whose runs had their own cutoff and k-meshes, with no correction. The electrons' responses are plain r²SCAN's. The spectrum is of independent electrons on a finer mesh, with the empty bands raised by HSE06's shift. The index is at 633 nm, from ε∞ in a finite field, with that spectrum's dispersion. A defect's absorption can pull a cell's index below √ε∞.", "check_against_measurements": {"summary": "Against measurements on deposited films, at their measured densities, this method's mean error, and its root-mean-square error in a change, were: Young's modulus 15% high and 31% (9 cases, and 4 with no value); index 31% high and 76% (10 cases, and 7 with no value); dielectric constant κ 4% low and 23% (13 cases, and 1 with no value). Over amorphous materials of all sorts, they were 1% high and 2% for 50 bond lengths, and 1% high and 13% for 53 coordination numbers. The index did no better than predicting no change. No formation energy or thermal conductivity was compared.", "properties": {"Young's modulus": {"bar": "missed, with an error in a change of 31%, against a bar of 22% and 143% for predicting no change", "least_change_taken_as_resolved": "37%"}, "dielectric constant κ": {"bar": "missed, with an error in a change of 23%, against a bar of 15% and 40% for predicting no change", "least_change_taken_as_resolved": "27%"}, "mean bond length": {"bar": "missed, with an error in a change of 2.7% among films, against a bar of 2% and 22% for predicting no change", "least_change_taken_as_resolved": "4%"}, "mean coordination number": {"bar": "missed, with an error in a change of 13% (15% among films), against a bar of 10% and 69% for predicting no change", "least_change_taken_as_resolved": "17%"}}, "failed": {"refractive index": "an error in a change of 76%, against a bar of 3.5% and 18% for predicting no change"}}, "atoms_in_the_cell": {"C": 22, "H": 14, "O": 5, "Si": 68}, "density_g_per_cm3": 2.374, "youngs_modulus_gpa": 132.702, "mean_coordination": 3.853, "mean_bond_length_angstrom": 2.104, "formation_energy_ev_per_atom": 0.008, "pressure_gpa": -0.713, "bulk_modulus_gpa": 82.6, "shear_modulus_gpa": 53.846, "hse06_gap_between_levels_at_gamma_ev": 0.55, "failures": ["It gave no response to a field. Its gap in r²SCAN is under 0.25 eV, which is too narrow for a finite field."], "structure_from_the_learned_potential": {"cubic_cell_side_angstrom": 11.663, "positions_angstrom": {"C": [[6.341, 0.235, 2.443], [4.561, 9.998, 3.907], [8.42, 1.469, 0.692], [8.928, 6.787, 5.821], [10.443, 9.62, 0.507], [10.343, 2.878, 10.391], [11.229, 6.526, 0.969], [0.673, 10.652, 3.138], [7.41, 10.131, 0.756], [7.539, 9.082, 3.677], [9.372, 11.317, 2.92], [7.642, 5.911, 3.526], [8.358, 7.421, 1.044], [8.944, 4.337, 1.227], [10.097, 9.636, 5.446], [11.437, 0.71, 0.743], [1.511, 6.085, 5.308], [9.373, 11.518, 10.154], [5.273, 7.971, 2.171], [10.67, 5.075, 3.583], [5.727, 7.098, 5.16], [0.353, 3.708, 1.101]], "H": [[2.521, 3.35, 5.029], [1.376, 7.4, 2.955], [5.945, 4.324, 5.142], [6.651, 7.693, 10.667], [3.899, 5.956, 0.766], [6.93, 3.366, 8.18], [1.623, 4.07, 3.434], [4.074, 7.874, 11.262], [3.636, 5.515, 10.488], [1.187, 8.801, 1.225], [10.93, 2.183, 2.938], [6.718, 11.158, 5.127], [6.372, 7.837, 8.691], [2.285, 7.194, 0.694]], "O": [[6.35, 5.545, 0.984], [3.203, 3.748, 1.455], [1.697, 1.662, 2.605], [10.148, 8.466, 2.976], [4.838, 5.328, 3.063]], "Si": [[11.369, 1.007, 5.295], [8.12, 7.718, 10.824], [4.482, 10.971, 10.403], [8.914, 4.028, 10.964], [5.148, 1.822, 4.952], [1.299, 11.464, 0.044], [9.229, 5.654, 4.368], [3.2, 11.165, 7.024], [3.693, 4.989, 7.411], [5.008, 6.213, 1.654], [8.117, 3.347, 7.255], [10.646, 10.858, 8.893], [10.006, 1.22, 11.325], [3.426, 3.006, 6.158], [0.05, 9.761, 10.705], [10.671, 4.875, 1.761], [3.734, 11.51, 4.748], [3.937, 4.348, 9.614], [7.996, 11.624, 1.695], [5.181, 2.772, 10.745], [6.307, 10.568, 3.835], [9.267, 1.276, 3.994], [3.526, 8.658, 10.126], [10.12, 7.984, 1.385], [1.829, 4.422, 1.982], [1.47, 5.825, 7.142], [5.227, 10.713, 8.145], [2.623, 7.513, 5.136], [0.271, 2.062, 1.852], [2.19, 1.594, 7.701], [1.178, 7.932, 9.921], [11.549, 1.056, 7.611], [10.904, 10.972, 1.867], [0.579, 7.915, 7.679], [5.693, 10.921, 0.82], [4.212, 9.593, 2.046], [4.615, 8.109, 4.002], [7.459, 1.566, 5.721], [1.319, 6.665, 1.672], [4.22, 2.508, 1.124], [7.131, 8.602, 1.867], [4.489, 7.017, 6.552], [9.245, 10.078, 7.139], [7.332, 11.509, 7.331], [1.853, 9.98, 1.82], [10.099, 8.07, 6.504], [9.279, 9.641, 3.798], [11.481, 6.144, 10.754], [8.2, 0.903, 9.177], [8.276, 2.724, 2.107], [9.28, 6.032, 9.684], [11.205, 4.439, 7.09], [2.216, 2.764, 9.794], [5.045, 8.392, 8.318], [7.46, 7.495, 4.723], [0.254, 4.945, 4.877], [0.29, 3.755, 10.871], [5.893, 2.045, 2.721], [3.175, 1.099, 11.142], [1.756, 9.398, 6.315], [5.965, 5.489, 4.246], [7.84, 5.764, 1.661], [10.122, 2.679, 8.484], [1.563, 0.549, 3.836], [7.39, 2.22, 10.896], [9.109, 5.514, 7.272], [0.091, 10.372, 4.979], [8.828, 9.955, 11.172]]}}, "structure_relaxed_by_dft": {"cubic_cell_side_angstrom": 11.663, "positions_angstrom": {"C": [[6.329, 0.22, 2.426], [4.561, 10.004, 3.919], [8.401, 1.458, 0.684], [8.95, 6.771, 5.804], [10.464, 9.601, 0.528], [10.356, 2.834, 10.378], [11.228, 6.503, 0.947], [0.673, 10.646, 3.147], [7.41, 10.106, 0.756], [7.532, 9.07, 3.681], [9.358, 11.302, 2.927], [7.633, 5.906, 3.511], [8.364, 7.404, 1.042], [8.937, 4.323, 1.206], [10.102, 9.637, 5.446], [11.416, 0.696, 0.773], [1.532, 6.147, 5.266], [9.358, 11.458, 10.192], [5.258, 7.978, 2.164], [10.673, 5.045, 3.568], [5.719, 7.085, 5.167], [0.358, 3.689, 1.065]], "H": [[2.56, 3.346, 4.992], [1.342, 7.402, 2.933], [5.931, 4.297, 5.144], [6.667, 7.698, 10.653], [3.896, 5.955, 0.752], [6.818, 3.467, 8.089], [1.587, 4.016, 3.439], [4.075, 7.949, 11.317], [3.507, 5.586, 10.459], [1.225, 8.776, 1.201], [10.976, 2.226, 2.961], [6.731, 11.153, 5.134], [6.36, 7.788, 8.737], [2.255, 7.132, 0.65]], "O": [[6.339, 5.529, 0.945], [3.199, 3.749, 1.495], [1.709, 1.631, 2.573], [10.15, 8.431, 2.99], [4.854, 5.323, 3.055]], "Si": [[11.375, 1.068, 5.291], [8.14, 7.697, 10.82], [4.473, 10.998, 10.396], [8.941, 4.01, 10.943], [5.168, 1.817, 4.978], [1.288, 11.468, 0.081], [9.243, 5.686, 4.313], [3.179, 11.169, 7.044], [3.69, 5.012, 7.394], [5.003, 6.215, 1.65], [8.078, 3.401, 7.267], [10.641, 10.853, 8.882], [10.003, 1.188, 11.332], [3.435, 3.02, 6.154], [0.052, 9.777, 10.707], [10.669, 4.852, 1.741], [3.735, 11.522, 4.774], [3.927, 4.426, 9.619], [7.989, 11.607, 1.691], [5.429, 3.302, 11.015], [6.313, 10.569, 3.839], [9.283, 1.256, 4.018], [3.525, 8.674, 10.133], [10.133, 7.962, 1.388], [1.803, 4.391, 2.005], [1.45, 5.818, 7.096], [5.234, 10.678, 8.135], [2.637, 7.577, 5.12], [0.271, 2.062, 1.842], [2.171, 1.623, 7.682], [1.183, 7.959, 9.908], [11.519, 1.07, 7.617], [10.892, 10.964, 1.891], [0.588, 7.893, 7.666], [5.697, 10.896, 0.808], [4.198, 9.601, 2.052], [4.621, 8.105, 4.004], [7.479, 1.596, 5.749], [1.31, 6.633, 1.671], [4.208, 2.517, 1.139], [7.137, 8.583, 1.876], [4.467, 7.043, 6.552], [9.219, 10.045, 7.147], [7.325, 11.485, 7.332], [1.845, 9.954, 1.836], [10.117, 8.065, 6.477], [9.277, 9.621, 3.802], [11.506, 6.145, 10.719], [8.262, 0.868, 9.151], [8.285, 2.711, 2.105], [9.305, 6.011, 9.658], [11.289, 4.367, 7.054], [2.28, 2.761, 9.778], [5.047, 8.362, 8.344], [7.449, 7.478, 4.716], [0.245, 5.032, 4.883], [0.306, 3.744, 10.827], [5.9, 2.039, 2.736], [3.124, 1.099, 11.189], [1.74, 9.425, 6.33], [5.969, 5.474, 4.255], [7.839, 5.752, 1.643], [9.937, 2.521, 8.515], [1.566, 0.56, 3.839], [7.387, 2.194, 10.867], [9.183, 5.469, 7.23], [0.079, 10.422, 5.0], [8.848, 9.922, 11.195]]}}, "run_times": ["melt and quenches on learned NEPs in LAMMPS, and an anneal on PET-MAD-S 1.6, 6 runs (106 to 110 atoms): 3,711 to 5,839 s each on 4 vCPUs (AMD EPYC, Intel Xeon).", "r²SCAN+rVV10 relaxation in VASP, 5 runs (106 to 110 atoms): 366 to 942 s each on 16 vCPUs (AMD EPYC).", "r²SCAN response to a field in VASP, with no result: 74 s on 16 vCPUs (AMD EPYC).", "r²SCAN+rVV10 elastic constants in VASP, 5 runs (106 to 110 atoms): 756 to 1,609 s each on 16 vCPUs (AMD EPYC, Intel Xeon).", "HSE06 levels in VASP, 3 runs (106 to 110 atoms): 117 to 150 s each on 16 vCPUs (AMD EPYC).", "r²SCAN optical spectrum in VASP, 3 runs (106 to 110 atoms): 561 to 924 s each on 16 vCPUs (AMD EPYC).", "r²SCAN response to a field in VASP, 2 runs (106 to 110 atoms): 2,113 to 2,523 s each on 16 vCPUs (AMD EPYC).", "r²SCAN+rVV10 force constants in VASP, 2 runs (106 to 110 atoms): 678 to 738 s each on 16 vCPUs (AMD EPYC, Intel Xeon).", "r²SCAN response to a field in VASP (again, by damped steps, as the Born charges had missed their sum rule) (106 atoms): 5,357 s on 16 vCPUs (AMD EPYC)."]}